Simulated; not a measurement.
{"material": "amorphous Al₀.₈Zr₀.₂O₁.₁₆N₀.₂₉ on 4H-SiC", "family": "amorphous insulators on GaN and silicon carbide", "design": {"channel": "4H-SiC", "host": "Al", "guest": "Zr", "share": 0.2, "nitrogen": 0.2}, "what": "one periodic stack of amorphous Al₀.₈Zr₀.₂O₁.₁₆N₀.₂₉ and 4H-SiC(0001), with two interfaces", "formula": "Al37Zr9C120H24N15O63Si120", "method": "Quenched from the melt with the learned potential PET-MAD, and partly relaxed in r²SCAN with the channel's inner planes held. The barriers use this stack's line-up, HSE06 edges for the channel, and dielectric-dependent PBE0 edges for the vibrating glass. The channel is two mirrored halves, whose backs are capped with hydrogen and face each other across a gap.", "check_against_measurements": {"summary": "Barriers for holes were compared with 18 photoemission values from three groups, mostly of simple oxides on GaN. A change of insulator within one group's values was 0.63 eV off, against 1.03 eV for predicting no change, but among the metal oxides alone it was hardly better than predicting no change. Barriers for electrons failed the same check (1.6 eV off, no better than no change), and oxynitrides, the interface's own dipole and the other properties are unchecked.", "properties": {"barrier for holes": {"bar": "missed, with an error in a change of 0.63 eV, where 0.5 was allowed and predicting no change gives 1.03", "least_change_taken_as_resolved": "0.65 eV"}}, "failed": {"barrier for electrons": "an error in a change of 1.63 eV, against a bar of 0.50 and 1.60 for predicting no change"}}, "known_limit": "Against 12 measured cases on GaN and SiC, ten of this method's conduction edges were within about 0.8 eV, as often high as low. MgO's was about 3 eV too low, and that of an oxide of Al and Ti 1.5 eV too high. So a change in the barrier for electrons between insulators was no better than predicting none.", "caveats": ["By our own rule, a cell is partly crystallised if its cations' strongest Bragg peak is over half a perfect crystal's. Glassy ones have 0.15 to 0.4 of it, and some lie between.", "The hybrid's gaps of these glasses can miss those of real films by about 2 eV either way. Silica's is 9.9 eV against a measured 8.9 (Afanas'ev and Stesmans, 2000), and MgO's barriers on GaN are 2.3 eV for holes and 0.1 for electrons, against a measured 1.2 and 2.8 (Supardan and colleagues, 2019)."], "against_photoemission": "This very pair wasn't compared. In the check's Al₂O₃ on 4H-SiC, the insulator's conduction edge over the channel's valence edge is 0.82 eV below one group's measured value, and the barrier for holes is 0.71 eV above one group's measured value. Nitrogen moves the valence edge, and this design may miss by another amount.", "quench_ps": 13.8, "partly_crystallised": false, "strongest_bragg_peak_of_the_cations": 0.194, "barriers_ev": {"electrons": 0.836, "holes": 1.623}, "r2scan_gap_at_one_k_point_ev": 2.806, "largest_force_left_ev_angstrom": 0.089, "structure_from_learned_potential": {"lattice_angstrom": [[9.228, 5.328, 0.0], [-9.228, 5.328, 0.0], [0.0, 0.0, 45.08]], "sites_fractional": [["Si", 0.9979, 0.5069, 0.6103], ["Si", 0.165, 0.8389, 0.6078], ["Si", 0.9991, 0.0039, 0.6067], ["Si", 0.1683, 0.3421, 0.6072], ["Si", 0.3321, 0.6703, 0.6085], ["Si", 0.3349, 0.1737, 0.6098], ["Si", 0.4999, 0.5032, 0.6079], ["Si", 0.6668, 0.8383, 0.6077], ["Si", 0.499, 0.0014, 0.6089], ["Si", 0.6664, 0.338, 0.6071], ["Si", 0.8313, 0.6703, 0.6084], ["Si", 0.8389, 0.1701, 0.6068], ["C", 0.1647, 0.6707, 0.595], ["C", 0.334, 0.0049, 0.595], ["C", 0.1676, 0.1721, 0.5945], ["C", 0.3358, 0.5062, 0.5937], ["C", 0.4992, 0.8367, 0.5945], ["C", 0.499, 0.3366, 0.5939], ["C", 0.6659, 0.6701, 0.594], ["C", 0.8327, 0.0015, 0.5927], ["C", 0.6669, 0.1685, 0.5951], ["C", 0.8339, 0.5047, 0.5944], ["C", 0.9989, 0.8359, 0.5938], ["C", 0.0014, 0.3427, 0.5943], ["Si", 0.1658, 0.6668, 0.5526], ["Si", 0.3335, 0.001, 0.5525], ["Si", 0.1672, 0.1677, 0.5524], ["Si", 0.3341, 0.5013, 0.552], ["Si", 0.4997, 0.8338, 0.5523], ["Si", 0.4993, 0.3337, 0.5522], ["Si", 0.6665, 0.6671, 0.5522], ["Si", 0.833, 0.9998, 0.5515], ["Si", 0.6663, 0.1665, 0.5525], ["Si", 0.834, 0.501, 0.5523], ["Si", 0.9996, 0.8334, 0.552], ["Si", 0.0003, 0.3357, 0.5523], ["C", 0.1667, 0.5, 0.5382], ["C", 0.3333, 0.8333, 0.5382], ["C", 0.1667, 1.0, 0.5382], ["C", 0.3333, 0.3333, 0.5382], ["C", 0.5, 0.6667, 0.5382], ["C", 0.5, 0.1667, 0.5382], ["C", 0.6667, 0.5, 0.5382], ["C", 0.8333, 0.8333, 0.5382], ["C", 0.6667, 1.0, 0.5382], ["C", 0.8333, 0.3333, 0.5382], ["C", 0.0, 0.6667, 0.5382], ["C", 0.0, 0.1667, 0.5382], ["Si", 0.1667, 0.5, 0.4962], ["Si", 0.3333, 0.8333, 0.4962], ["Si", 0.1667, 1.0, 0.4962], ["Si", 0.3333, 0.3333, 0.4962], ["Si", 0.5, 0.6667, 0.4962], ["Si", 0.5, 0.1667, 0.4962], ["Si", 0.6667, 0.5, 0.4962], ["Si", 0.8333, 0.8333, 0.4962], ["Si", 0.6667, 1.0, 0.4962], ["Si", 0.8333, 0.3333, 0.4962], ["Si", 0.0, 0.6667, 0.4962], ["Si", 0.0, 0.1667, 0.4962], ["C", 0.1667, 0.6667, 0.4822], ["C", 0.3333, 0.0, 0.4822], ["C", 0.1667, 0.1667, 0.4822], ["C", 0.3333, 0.5, 0.4822], ["C", 0.5, 0.8333, 0.4822], ["C", 0.5, 0.3333, 0.4822], ["C", 0.6667, 0.6667, 0.4822], ["C", 0.8333, 0.0, 0.4822], ["C", 0.6667, 0.1667, 0.4822], ["C", 0.8333, 0.5, 0.4822], ["C", 0.0, 0.8333, 0.4822], ["C", 0.0, 0.3333, 0.4822], ["Si", 0.1667, 0.6667, 0.4403], ["Si", 0.3333, 0.0, 0.4403], ["Si", 0.1667, 0.1667, 0.4403], ["Si", 0.3333, 0.5, 0.4403], ["Si", 0.5, 0.8333, 0.4403], ["Si", 0.5, 0.3333, 0.4403], ["Si", 0.6667, 0.6667, 0.4403], ["Si", 0.8333, 0.0, 0.4403], ["Si", 0.6667, 0.1667, 0.4403], ["Si", 0.8333, 0.5, 0.4403], ["Si", 0.0, 0.8333, 0.4403], ["Si", 0.0, 0.3333, 0.4403], ["C", 1.0, 0.5, 0.4265], ["C", 0.1667, 0.8333, 0.4265], ["C", 0.0, 0.0, 0.4265], ["C", 0.1667, 0.3333, 0.4265], ["C", 0.3333, 0.6667, 0.4265], ["C", 0.3333, 0.1667, 0.4265], ["C", 0.5, 0.5, 0.4265], ["C", 0.6667, 0.8333, 0.4265], ["C", 0.5, 1.0, 0.4265], ["C", 0.6667, 0.3333, 0.4265], ["C", 0.8333, 0.6667, 0.4265], ["C", 0.8333, 0.1667, 0.4265], ["Si", 1.0, 0.5, 0.3845], ["Si", 0.1667, 0.8333, 0.3845], ["Si", 0.0, 0.0, 0.3845], ["Si", 0.1667, 0.3333, 0.3845], ["Si", 0.3333, 0.6667, 0.3845], ["Si", 0.3333, 0.1667, 0.3845], ["Si", 0.5, 0.5, 0.3845], ["Si", 0.6667, 0.8333, 0.3845], ["Si", 0.5, 1.0, 0.3845], ["Si", 0.6667, 0.3333, 0.3845], ["Si", 0.8333, 0.6667, 0.3845], ["Si", 0.8333, 0.1667, 0.3845], ["C", 0.1667, 0.6667, 0.3705], ["C", 0.3333, 0.0, 0.3705], ["C", 0.1667, 0.1667, 0.3705], ["C", 0.3333, 0.5, 0.3705], ["C", 0.5, 0.8333, 0.3705], ["C", 0.5, 0.3333, 0.3705], ["C", 0.6667, 0.6667, 0.3705], ["C", 0.8333, 0.0, 0.3705], ["C", 0.6667, 0.1667, 0.3705], ["C", 0.8333, 0.5, 0.3705], ["C", 0.0, 0.8333, 0.3705], ["C", 0.0, 0.3333, 0.3705], ["H", 0.1667, 0.6667, 0.3468], ["H", 0.3333, 0.0, 0.3468], ["H", 0.1667, 0.1667, 0.3468], ["H", 0.3333, 0.5, 0.3468], ["H", 0.5, 0.8333, 0.3468], ["H", 0.5, 0.3333, 0.3468], ["H", 0.6667, 0.6667, 0.3468], ["H", 0.8333, 0.0, 0.3468], ["H", 0.6667, 0.1667, 0.3468], ["H", 0.8333, 0.5, 0.3468], ["H", 0.0, 0.8333, 0.3468], ["H", 0.0, 0.3333, 0.3468], ["Si", 0.0051, 0.5054, 0.0005], ["Si", 0.1684, 0.8359, 0.9996], ["Si", 0.0017, 0.0021, 0.9995], ["Si", 0.1694, 0.3363, 0.9997], ["Si", 0.3329, 0.6693, 0.0019], ["Si", 0.3379, 0.1713, 0.9986], ["Si", 0.5023, 0.5048, 0.9993], ["Si", 0.6679, 0.8342, 0.0002], ["Si", 0.5051, 0.0029, 0.0008], ["Si", 0.6748, 0.3378, 0.9991], ["Si", 0.8352, 0.6683, 0.9998], ["Si", 0.8406, 0.1731, 0.0018], ["C", 0.1692, 0.6718, 0.0143], ["C", 0.3358, 0.0027, 0.0129], ["C", 0.1704, 0.1694, 0.0133], ["C", 0.3355, 0.5029, 0.0141], ["C", 0.502, 0.8344, 0.0143], ["C", 0.5054, 0.3376, 0.0121], ["C", 0.6692, 0.6694, 0.0139], ["C", 0.834, 0.0013, 0.0136], ["C", 0.6706, 0.1707, 0.0143], ["C", 0.8368, 0.5028, 0.0142], ["C", 0.0025, 0.835, 0.0137], ["C", 0.0053, 0.3389, 0.015], ["Si", 0.1667, 0.6676, 0.0562], ["Si", 0.3332, 0.0005, 0.0555], ["Si", 0.1674, 0.1671, 0.0554], ["Si", 0.3335, 0.5002, 0.0559], ["Si", 0.5006, 0.8334, 0.0562], ["Si", 0.501, 0.3341, 0.0551], ["Si", 0.6671, 0.6671, 0.0558], ["Si", 0.8333, 0.9998, 0.0558], ["Si", 0.6673, 0.1679, 0.056], ["Si", 0.8336, 0.5001, 0.0558], ["Si", 0.0006, 0.8335, 0.0556], ["Si", 0.001, 0.3344, 0.0563], ["C", 0.1667, 0.5, 0.0697], ["C", 0.3333, 0.8333, 0.0697], ["C", 0.1667, 1.0, 0.0697], ["C", 0.3333, 0.3333, 0.0697], ["C", 0.5, 0.6667, 0.0697], ["C", 0.5, 0.1667, 0.0697], ["C", 0.6667, 0.5, 0.0697], ["C", 0.8333, 0.8333, 0.0697], ["C", 0.6667, 1.0, 0.0697], ["C", 0.8333, 0.3333, 0.0697], ["C", 0.0, 0.6667, 0.0697], ["C", 0.0, 0.1667, 0.0697], ["Si", 0.1667, 0.5, 0.1117], ["Si", 0.3333, 0.8333, 0.1117], ["Si", 0.1667, 1.0, 0.1117], ["Si", 0.3333, 0.3333, 0.1117], ["Si", 0.5, 0.6667, 0.1117], ["Si", 0.5, 0.1667, 0.1117], ["Si", 0.6667, 0.5, 0.1117], ["Si", 0.8333, 0.8333, 0.1117], ["Si", 0.6667, 1.0, 0.1117], ["Si", 0.8333, 0.3333, 0.1117], ["Si", 0.0, 0.6667, 0.1117], ["Si", 0.0, 0.1667, 0.1117], ["C", 0.1667, 0.6667, 0.1257], ["C", 0.3333, 0.0, 0.1257], ["C", 0.1667, 0.1667, 0.1257], ["C", 0.3333, 0.5, 0.1257], ["C", 0.5, 0.8333, 0.1257], ["C", 0.5, 0.3333, 0.1257], ["C", 0.6667, 0.6667, 0.1257], ["C", 0.8333, 0.0, 0.1257], ["C", 0.6667, 0.1667, 0.1257], ["C", 0.8333, 0.5, 0.1257], ["C", 0.0, 0.8333, 0.1257], ["C", 0.0, 0.3333, 0.1257], ["Si", 0.1667, 0.6667, 0.1676], ["Si", 0.3333, 0.0, 0.1676], ["Si", 0.1667, 0.1667, 0.1676], ["Si", 0.3333, 0.5, 0.1676], ["Si", 0.5, 0.8333, 0.1676], ["Si", 0.5, 0.3333, 0.1676], ["Si", 0.6667, 0.6667, 0.1676], ["Si", 0.8333, 0.0, 0.1676], ["Si", 0.6667, 0.1667, 0.1676], ["Si", 0.8333, 0.5, 0.1676], ["Si", 0.0, 0.8333, 0.1676], ["Si", 0.0, 0.3333, 0.1676], ["C", 1.0, 0.5, 0.1814], ["C", 0.1667, 0.8333, 0.1814], ["C", 0.0, 0.0, 0.1814], ["C", 0.1667, 0.3333, 0.1814], ["C", 0.3333, 0.6667, 0.1814], ["C", 0.3333, 0.1667, 0.1814], ["C", 0.5, 0.5, 0.1814], ["C", 0.6667, 0.8333, 0.1814], ["C", 0.5, 1.0, 0.1814], ["C", 0.6667, 0.3333, 0.1814], ["C", 0.8333, 0.6667, 0.1814], ["C", 0.8333, 0.1667, 0.1814], ["Si", 1.0, 0.5, 0.2234], ["Si", 0.1667, 0.8333, 0.2234], ["Si", 0.0, 0.0, 0.2234], ["Si", 0.1667, 0.3333, 0.2234], ["Si", 0.3333, 0.6667, 0.2234], ["Si", 0.3333, 0.1667, 0.2234], ["Si", 0.5, 0.5, 0.2234], ["Si", 0.6667, 0.8333, 0.2234], ["Si", 0.5, 1.0, 0.2234], ["Si", 0.6667, 0.3333, 0.2234], ["Si", 0.8333, 0.6667, 0.2234], ["Si", 0.8333, 0.1667, 0.2234], ["C", 0.1667, 0.6667, 0.2374], ["C", 0.3333, 0.0, 0.2374], ["C", 0.1667, 0.1667, 0.2374], ["C", 0.3333, 0.5, 0.2374], ["C", 0.5, 0.8333, 0.2374], ["C", 0.5, 0.3333, 0.2374], ["C", 0.6667, 0.6667, 0.2374], ["C", 0.8333, 0.0, 0.2374], ["C", 0.6667, 0.1667, 0.2374], ["C", 0.8333, 0.5, 0.2374], ["C", 0.0, 0.8333, 0.2374], ["C", 0.0, 0.3333, 0.2374], ["H", 0.1667, 0.6667, 0.2611], ["H", 0.3333, 0.0, 0.2611], ["H", 0.1667, 0.1667, 0.2611], ["H", 0.3333, 0.5, 0.2611], ["H", 0.5, 0.8333, 0.2611], ["H", 0.5, 0.3333, 0.2611], ["H", 0.6667, 0.6667, 0.2611], ["H", 0.8333, 0.0, 0.2611], ["H", 0.6667, 0.1667, 0.2611], ["H", 0.8333, 0.5, 0.2611], ["H", 0.0, 0.8333, 0.2611], ["H", 0.0, 0.3333, 0.2611], ["O", 0.7711, 0.1254, 0.6912], ["O", 0.5256, 0.0419, 0.7739], ["O", 0.3183, 0.6681, 0.6444], ["Al", 0.0177, 0.3486, 0.9473], ["O", 0.2215, 0.1817, 0.7391], ["Al", 0.3112, 0.0033, 0.6655], ["O", 0.156, 0.5332, 0.9116], ["O", 0.6709, 0.3499, 0.643], ["O", 0.9872, 0.9342, 0.7426], ["O", 0.7264, 0.704, 0.9015], ["Al", 0.9898, 0.8498, 0.666], ["N", 0.2517, 0.8057, 0.8125], ["N", 0.9957, 0.9897, 0.9623], ["O", 0.0316, 0.3022, 0.8153], ["O", 0.6524, 0.6695, 0.6986], ["Al", 0.7179, 0.1448, 0.7764], ["O", 0.3296, 0.1345, 0.7942], ["O", 0.2361, 0.7477, 0.7034], ["O", 0.3328, 0.6773, 0.9641], ["N", 0.8877, 0.5444, 0.9062], ["O", 0.1795, 0.3607, 0.6429], ["O", 0.9868, 0.8507, 0.9155], ["N", 0.8277, 0.6765, 0.6472], ["Al", 0.2816, 0.6556, 0.8269], ["O", 0.858, 0.1916, 0.9657], ["O", 0.1579, 0.625, 0.8596], ["O", 0.302, 0.8054, 0.9101], ["Zr", 0.6674, 0.1393, 0.936], ["Al", 0.829, 0.7826, 0.7171], ["Al", 0.0242, 0.42, 0.7501], ["Al", 0.4811, 0.6645, 0.9486], ["Al", 0.5857, 0.9966, 0.6811], ["N", 0.3427, 0.1815, 0.6486], ["Al", 0.8528, 0.6874, 0.8267], ["O", 0.8586, 0.3073, 0.8632], ["Al", 0.3323, 0.561, 0.7697], ["O", 0.4177, 0.7441, 0.7617], ["O", 0.709, 0.1968, 0.8154], ["Al", 0.361, 0.9871, 0.8971], ["Zr", 0.096, 0.0381, 0.8751], ["O", 0.9857, 0.0888, 0.9044], ["Zr", 0.8567, 0.893, 0.7823], ["O", 0.8778, 0.0663, 0.854], ["O", 0.7941, 0.5112, 0.8355], ["Zr", 0.1938, 0.2766, 0.8106], ["Al", 0.313, 0.6654, 0.8885], ["Al", 0.8281, 0.2919, 0.7107], ["Al", 0.8491, 0.5168, 0.9456], ["Al", 0.8911, 0.7012, 0.8917], ["O", 0.8985, 0.9353, 0.692], ["Al", 0.1577, 0.7935, 0.8481], ["O", 0.7229, 0.0121, 0.9116], ["O", 0.1644, 0.969, 0.6927], ["O", 0.53, 0.2452, 0.8453], ["Al", 0.9789, 0.457, 0.8899], ["O", 0.7201, 0.7849, 0.7485], ["N", 0.2397, 0.2245, 0.8514], ["Al", 0.4309, 0.3201, 0.8628], ["O", 0.2813, 0.4677, 0.6953], ["O", 0.1817, 0.3974, 0.7554], ["O", 0.1619, 0.3432, 0.9638], ["Al", 0.129, 0.9612, 0.9414], ["O", 0.7923, 0.0386, 0.7926], ["O", 0.8612, 0.1636, 0.6415], ["Al", 0.5541, 0.7121, 0.7266], ["N", 0.3456, 0.5353, 0.8093], ["O", 0.5229, 0.0064, 0.9652], ["O", 0.652, 0.8181, 0.9624], ["Al", 0.116, 0.7462, 0.7814], ["Al", 0.1847, 0.0438, 0.7658], ["Al", 0.6541, 0.6747, 0.6599], ["O", 0.4835, 0.9927, 0.6463], ["O", 0.9934, 0.997, 0.6431], ["Al", 0.1174, 0.8063, 0.7166], ["O", 0.8285, 0.6529, 0.9638], ["Zr", 0.4261, 0.0524, 0.8147], ["O", 0.7107, 0.7335, 0.8176], ["O", 0.066, 0.0658, 0.7927], ["O", 0.7463, 0.3921, 0.6956], ["Al", 0.8668, 0.1453, 0.8876], ["O", 0.9539, 0.7563, 0.7931], ["N", 0.5331, 0.8573, 0.7087], ["O", 0.6988, 0.3448, 0.9618], ["O", 0.0926, 0.5807, 0.77], ["O", 0.3989, 0.3297, 0.6987], ["N", 0.2054, 0.8875, 0.7523], ["Zr", 0.8368, 0.9079, 0.9304], ["O", 0.9949, 0.5222, 0.6485], ["Al", 0.5501, 0.5636, 0.8953], ["N", 0.0149, 0.5158, 0.9618], ["Al", 0.8641, 0.5504, 0.6726], ["O", 0.1694, 0.8306, 0.9615], ["Al", 0.2666, 0.3123, 0.6699], ["O", 0.4686, 0.0804, 0.6944], ["N", 0.5253, 0.1471, 0.9099], ["Al", 0.1833, 0.6751, 0.9408], ["Zr", 0.5368, 0.2891, 0.6786], ["O", 0.5089, 0.5092, 0.6449], ["O", 0.9124, 0.2933, 0.9143], ["O", 0.4478, 0.5351, 0.7443], ["O", 0.523, 0.515, 0.8571], ["Al", 0.0832, 0.0622, 0.7128], ["Al", 0.8599, 0.1631, 0.8252], ["O", 0.4293, 0.7148, 0.8542], ["Al", 0.4089, 0.2167, 0.9252], ["N", 0.2417, 0.0613, 0.909], ["Al", 0.9125, 0.0888, 0.6701], ["O", 0.1595, 0.8551, 0.6449], ["O", 0.4953, 0.5212, 0.9633], ["Zr", 0.4123, 0.8932, 0.7386], ["O", 0.014, 0.4376, 0.7087], ["N", 0.9906, 0.8006, 0.8567], ["O", 0.4486, 0.6399, 0.9104], ["O", 0.6644, 0.833, 0.6444], ["N", 0.9397, 0.706, 0.7], ["O", 0.3153, 0.9619, 0.8589], ["Al", 0.7259, 0.3318, 0.842], ["O", 0.4647, 0.3735, 0.9029], ["Al", 0.304, 0.3744, 0.7277], ["Al", 0.5224, 0.6374, 0.831], ["Zr", 0.185, 0.5668, 0.6788], ["O", 0.3399, 0.1689, 0.9622], ["O", 0.0904, 0.1935, 0.6882], ["N", 0.8346, 0.2743, 0.7506]]}, "structure_after_r2scan": {"lattice_angstrom": [[9.228, 5.328, 0.0], [-9.228, 5.328, 0.0], [0.0, 0.0, 45.08]], "sites_fractional": [["Si", 0.9955, 0.501, 0.6093], ["Si", 0.1621, 0.8329, 0.607], ["Si", 0.9963, 0.998, 0.6065], ["Si", 0.1663, 0.3367, 0.6073], ["Si", 0.3285, 0.6647, 0.6086], ["Si", 0.3324, 0.1673, 0.6097], ["Si", 0.4961, 0.4992, 0.6073], ["Si", 0.6642, 0.8344, 0.6076], ["Si", 0.4968, 0.9964, 0.6086], ["Si", 0.6651, 0.3364, 0.6077], ["Si", 0.8284, 0.6658, 0.6076], ["Si", 0.839, 0.1668, 0.6074], ["C", 0.1626, 0.6662, 0.5946], ["C", 0.332, 1.0, 0.5948], ["C", 0.1653, 0.1671, 0.5947], ["C", 0.3322, 0.5014, 0.5934], ["C", 0.4967, 0.8321, 0.5945], ["C", 0.497, 0.3324, 0.5941], ["C", 0.6633, 0.6669, 0.5936], ["C", 0.8306, 0.9979, 0.5929], ["C", 0.6661, 0.1662, 0.596], ["C", 0.8318, 0.5006, 0.594], ["C", 0.9969, 0.8318, 0.5933], ["C", 0.0002, 0.3382, 0.5941], ["Si", 0.1655, 0.666, 0.5524], ["Si", 0.3333, 0.0002, 0.5524], ["Si", 0.1669, 0.1669, 0.5524], ["Si", 0.3334, 0.5005, 0.552], ["Si", 0.4993, 0.8329, 0.5523], ["Si", 0.499, 0.3329, 0.5523], ["Si", 0.666, 0.6668, 0.552], ["Si", 0.8326, 0.9992, 0.5517], ["Si", 0.6664, 0.1663, 0.5528], ["Si", 0.8335, 0.5002, 0.5521], ["Si", 0.9992, 0.8327, 0.5518], ["Si", 0.0003, 0.3349, 0.5522], ["C", 0.1667, 0.5, 0.5382], ["C", 0.3333, 0.8333, 0.5382], ["C", 0.1667, 1.0, 0.5382], ["C", 0.3333, 0.3333, 0.5382], ["C", 0.5, 0.6667, 0.5382], ["C", 0.5, 0.1667, 0.5382], ["C", 0.6667, 0.5, 0.5382], ["C", 0.8333, 0.8333, 0.5382], ["C", 0.6667, 1.0, 0.5382], ["C", 0.8333, 0.3333, 0.5382], ["C", 0.0, 0.6667, 0.5382], ["C", 0.0, 0.1667, 0.5382], ["Si", 0.1667, 0.5, 0.4962], ["Si", 0.3333, 0.8333, 0.4962], ["Si", 0.1667, 1.0, 0.4962], ["Si", 0.3333, 0.3333, 0.4962], ["Si", 0.5, 0.6667, 0.4962], ["Si", 0.5, 0.1667, 0.4962], ["Si", 0.6667, 0.5, 0.4962], ["Si", 0.8333, 0.8333, 0.4962], ["Si", 0.6667, 1.0, 0.4962], ["Si", 0.8333, 0.3333, 0.4962], ["Si", 0.0, 0.6667, 0.4962], ["Si", 0.0, 0.1667, 0.4962], ["C", 0.1667, 0.6667, 0.4822], ["C", 0.3333, 0.0, 0.4822], ["C", 0.1667, 0.1667, 0.4822], ["C", 0.3333, 0.5, 0.4822], ["C", 0.5, 0.8333, 0.4822], ["C", 0.5, 0.3333, 0.4822], ["C", 0.6667, 0.6667, 0.4822], ["C", 0.8333, 0.0, 0.4822], ["C", 0.6667, 0.1667, 0.4822], ["C", 0.8333, 0.5, 0.4822], ["C", 0.0, 0.8333, 0.4822], ["C", 0.0, 0.3333, 0.4822], ["Si", 0.1667, 0.6667, 0.4403], ["Si", 0.3333, 0.0, 0.4403], ["Si", 0.1667, 0.1667, 0.4403], ["Si", 0.3333, 0.5, 0.4403], ["Si", 0.5, 0.8333, 0.4403], ["Si", 0.5, 0.3333, 0.4403], ["Si", 0.6667, 0.6667, 0.4403], ["Si", 0.8333, 0.0, 0.4403], ["Si", 0.6667, 0.1667, 0.4403], ["Si", 0.8333, 0.5, 0.4403], ["Si", 0.0, 0.8333, 0.4403], ["Si", 0.0, 0.3333, 0.4403], ["C", 1.0, 0.5, 0.4265], ["C", 0.1667, 0.8333, 0.4265], ["C", 0.0, 0.0, 0.4265], ["C", 0.1667, 0.3333, 0.4265], ["C", 0.3333, 0.6667, 0.4265], ["C", 0.3333, 0.1667, 0.4265], ["C", 0.5, 0.5, 0.4265], ["C", 0.6667, 0.8333, 0.4265], ["C", 0.5, 1.0, 0.4265], ["C", 0.6667, 0.3333, 0.4265], ["C", 0.8333, 0.6667, 0.4265], ["C", 0.8333, 0.1667, 0.4265], ["Si", 1.0, 0.5, 0.3845], ["Si", 0.1667, 0.8333, 0.3845], ["Si", 0.0, 0.0, 0.3845], ["Si", 0.1667, 0.3333, 0.3845], ["Si", 0.3333, 0.6667, 0.3845], ["Si", 0.3333, 0.1667, 0.3845], ["Si", 0.5, 0.5, 0.3845], ["Si", 0.6667, 0.8333, 0.3845], ["Si", 0.5, 1.0, 0.3845], ["Si", 0.6667, 0.3333, 0.3845], ["Si", 0.8333, 0.6667, 0.3845], ["Si", 0.8333, 0.1667, 0.3845], ["C", 0.1667, 0.6667, 0.3705], ["C", 0.3333, 0.0, 0.3705], ["C", 0.1667, 0.1667, 0.3705], ["C", 0.3333, 0.5, 0.3705], ["C", 0.5, 0.8333, 0.3705], ["C", 0.5, 0.3333, 0.3705], ["C", 0.6667, 0.6667, 0.3705], ["C", 0.8333, 0.0, 0.3705], ["C", 0.6667, 0.1667, 0.3705], ["C", 0.8333, 0.5, 0.3705], ["C", 0.0, 0.8333, 0.3705], ["C", 0.0, 0.3333, 0.3705], ["H", 0.1667, 0.6667, 0.3468], ["H", 0.3333, 0.0, 0.3468], ["H", 0.1667, 0.1667, 0.3468], ["H", 0.3333, 0.5, 0.3468], ["H", 0.5, 0.8333, 0.3468], ["H", 0.5, 0.3333, 0.3468], ["H", 0.6667, 0.6667, 0.3468], ["H", 0.8333, 0.0, 0.3468], ["H", 0.6667, 0.1667, 0.3468], ["H", 0.8333, 0.5, 0.3468], ["H", 0.0, 0.8333, 0.3468], ["H", 0.0, 0.3333, 0.3468], ["Si", 0.0029, 0.5004, 0.0005], ["Si", 0.1675, 0.8316, 1.0], ["Si", 0.9994, 0.9982, 0.9984], ["Si", 0.1678, 0.3327, 0.9994], ["Si", 0.332, 0.6656, 0.002], ["Si", 0.3364, 0.1672, 0.9987], ["Si", 0.5007, 0.5001, 0.9996], ["Si", 0.6658, 0.8297, 0.0], ["Si", 0.5038, 0.9991, 0.001], ["Si", 0.6717, 0.3333, 0.9994], ["Si", 0.8334, 0.6641, 0.9997], ["Si", 0.8397, 0.1707, 0.0014], ["C", 0.1678, 0.6676, 0.0144], ["C", 0.3347, 0.9992, 0.0131], ["C", 0.1685, 0.1657, 0.0128], ["C", 0.3341, 0.4993, 0.0141], ["C", 0.5007, 0.831, 0.0143], ["C", 0.5034, 0.3338, 0.0124], ["C", 0.6682, 0.666, 0.0139], ["C", 0.8326, 0.9984, 0.013], ["C", 0.6694, 0.1674, 0.0142], ["C", 0.8351, 0.4991, 0.0141], ["C", 0.0011, 0.832, 0.0133], ["C", 0.0042, 0.3355, 0.0151], ["Si", 0.1665, 0.6668, 0.0562], ["Si", 0.333, 0.9998, 0.0555], ["Si", 0.1668, 0.1663, 0.0551], ["Si", 0.3332, 0.4995, 0.0559], ["Si", 0.5004, 0.8328, 0.0562], ["Si", 0.5007, 0.3335, 0.0552], ["Si", 0.667, 0.6666, 0.0557], ["Si", 0.8331, 0.9992, 0.0555], ["Si", 0.6673, 0.1674, 0.056], ["Si", 0.8334, 0.4995, 0.0558], ["Si", 0.0003, 0.8331, 0.0554], ["Si", 0.0008, 0.3339, 0.0562], ["C", 0.1667, 0.5, 0.0697], ["C", 0.3333, 0.8333, 0.0697], ["C", 0.1667, 1.0, 0.0697], ["C", 0.3333, 0.3333, 0.0697], ["C", 0.5, 0.6667, 0.0697], ["C", 0.5, 0.1667, 0.0697], ["C", 0.6667, 0.5, 0.0697], ["C", 0.8333, 0.8333, 0.0697], ["C", 0.6667, 1.0, 0.0697], ["C", 0.8333, 0.3333, 0.0697], ["C", 0.0, 0.6667, 0.0697], ["C", 0.0, 0.1667, 0.0697], ["Si", 0.1667, 0.5, 0.1117], ["Si", 0.3333, 0.8333, 0.1117], ["Si", 0.1667, 1.0, 0.1117], ["Si", 0.3333, 0.3333, 0.1117], ["Si", 0.5, 0.6667, 0.1117], ["Si", 0.5, 0.1667, 0.1117], ["Si", 0.6667, 0.5, 0.1117], ["Si", 0.8333, 0.8333, 0.1117], ["Si", 0.6667, 1.0, 0.1117], ["Si", 0.8333, 0.3333, 0.1117], ["Si", 0.0, 0.6667, 0.1117], ["Si", 0.0, 0.1667, 0.1117], ["C", 0.1667, 0.6667, 0.1257], ["C", 0.3333, 0.0, 0.1257], ["C", 0.1667, 0.1667, 0.1257], ["C", 0.3333, 0.5, 0.1257], ["C", 0.5, 0.8333, 0.1257], ["C", 0.5, 0.3333, 0.1257], ["C", 0.6667, 0.6667, 0.1257], ["C", 0.8333, 0.0, 0.1257], ["C", 0.6667, 0.1667, 0.1257], ["C", 0.8333, 0.5, 0.1257], ["C", 0.0, 0.8333, 0.1257], ["C", 0.0, 0.3333, 0.1257], ["Si", 0.1667, 0.6667, 0.1676], ["Si", 0.3333, 0.0, 0.1676], ["Si", 0.1667, 0.1667, 0.1676], ["Si", 0.3333, 0.5, 0.1676], ["Si", 0.5, 0.8333, 0.1676], ["Si", 0.5, 0.3333, 0.1676], ["Si", 0.6667, 0.6667, 0.1676], ["Si", 0.8333, 0.0, 0.1676], ["Si", 0.6667, 0.1667, 0.1676], ["Si", 0.8333, 0.5, 0.1676], ["Si", 0.0, 0.8333, 0.1676], ["Si", 0.0, 0.3333, 0.1676], ["C", 1.0, 0.5, 0.1814], ["C", 0.1667, 0.8333, 0.1814], ["C", 0.0, 0.0, 0.1814], ["C", 0.1667, 0.3333, 0.1814], ["C", 0.3333, 0.6667, 0.1814], ["C", 0.3333, 0.1667, 0.1814], ["C", 0.5, 0.5, 0.1814], ["C", 0.6667, 0.8333, 0.1814], ["C", 0.5, 1.0, 0.1814], ["C", 0.6667, 0.3333, 0.1814], ["C", 0.8333, 0.6667, 0.1814], ["C", 0.8333, 0.1667, 0.1814], ["Si", 1.0, 0.5, 0.2234], ["Si", 0.1667, 0.8333, 0.2234], ["Si", 0.0, 0.0, 0.2234], ["Si", 0.1667, 0.3333, 0.2234], ["Si", 0.3333, 0.6667, 0.2234], ["Si", 0.3333, 0.1667, 0.2234], ["Si", 0.5, 0.5, 0.2234], ["Si", 0.6667, 0.8333, 0.2234], ["Si", 0.5, 1.0, 0.2234], ["Si", 0.6667, 0.3333, 0.2234], ["Si", 0.8333, 0.6667, 0.2234], ["Si", 0.8333, 0.1667, 0.2234], ["C", 0.1667, 0.6667, 0.2374], ["C", 0.3333, 0.0, 0.2374], ["C", 0.1667, 0.1667, 0.2374], ["C", 0.3333, 0.5, 0.2374], ["C", 0.5, 0.8333, 0.2374], ["C", 0.5, 0.3333, 0.2374], ["C", 0.6667, 0.6667, 0.2374], ["C", 0.8333, 0.0, 0.2374], ["C", 0.6667, 0.1667, 0.2374], ["C", 0.8333, 0.5, 0.2374], ["C", 0.0, 0.8333, 0.2374], ["C", 0.0, 0.3333, 0.2374], ["H", 0.1667, 0.6667, 0.2611], ["H", 0.3333, 0.0, 0.2611], ["H", 0.1667, 0.1667, 0.2611], ["H", 0.3333, 0.5, 0.2611], ["H", 0.5, 0.8333, 0.2611], ["H", 0.5, 0.3333, 0.2611], ["H", 0.6667, 0.6667, 0.2611], ["H", 0.8333, 0.0, 0.2611], ["H", 0.6667, 0.1667, 0.2611], ["H", 0.8333, 0.5, 0.2611], ["H", 0.0, 0.8333, 0.2611], ["H", 0.0, 0.3333, 0.2611], ["O", 0.7552, 0.0938, 0.6895], ["O", 0.5046, 0.0105, 0.773], ["O", 0.3106, 0.6562, 0.6444], ["Al", 0.0211, 0.3471, 0.9452], ["O", 0.2063, 0.1524, 0.7392], ["Al", 0.2996, 0.9853, 0.6656], ["O", 0.145, 0.5105, 0.9135], ["O", 0.6727, 0.3579, 0.644], ["O", 0.9719, 0.9069, 0.7422], ["O", 0.7155, 0.6824, 0.9023], ["Al", 0.9806, 0.8296, 0.6654], ["N", 0.2317, 0.771, 0.8129], ["N", 0.9898, 0.9809, 0.9609], ["O", 0.0065, 0.2475, 0.8186], ["O", 0.64, 0.6451, 0.6973], ["Al", 0.6979, 0.1145, 0.7743], ["O", 0.3073, 0.1003, 0.7942], ["O", 0.2192, 0.7171, 0.7033], ["O", 0.3307, 0.6699, 0.9642], ["N", 0.8767, 0.5234, 0.9065], ["O", 0.1791, 0.3514, 0.6433], ["O", 0.9817, 0.8327, 0.9148], ["N", 0.8209, 0.6665, 0.646], ["Al", 0.2612, 0.6209, 0.8275], ["O", 0.8581, 0.1925, 0.9655], ["O", 0.1367, 0.5903, 0.8607], ["O", 0.2924, 0.7824, 0.9101], ["Zr", 0.6662, 0.1321, 0.9366], ["Al", 0.8155, 0.7548, 0.716], ["Al", 0.0087, 0.3897, 0.7491], ["Al", 0.4769, 0.6537, 0.9487], ["Al", 0.5705, 0.9633, 0.6802], ["N", 0.3376, 0.168, 0.6487], ["Al", 0.8346, 0.6587, 0.8264], ["O", 0.8417, 0.2882, 0.8634], ["Al", 0.321, 0.5284, 0.7701], ["O", 0.3945, 0.7086, 0.761], ["O", 0.6952, 0.1747, 0.8127], ["Al", 0.3548, 0.965, 0.8973], ["Zr", 0.0988, 0.0071, 0.8758], ["O", 0.9637, 0.0545, 0.8971], ["Zr", 0.8375, 0.8602, 0.7814], ["O", 0.7826, 0.0126, 0.8539], ["O", 0.7753, 0.4823, 0.834], ["Zr", 0.1771, 0.2411, 0.8112], ["Al", 0.2995, 0.6377, 0.8896], ["Al", 0.8176, 0.262, 0.7091], ["Al", 0.8443, 0.5074, 0.9461], ["Al", 0.8788, 0.6793, 0.8921], ["O", 0.8875, 0.9119, 0.6915], ["Al", 0.1387, 0.7609, 0.8484], ["O", 0.7151, 0.996, 0.9145], ["O", 0.1513, 0.9432, 0.6927], ["O", 0.5153, 0.2151, 0.8442], ["Al", 0.9654, 0.4355, 0.889], ["O", 0.7046, 0.7522, 0.7474], ["N", 0.231, 0.1949, 0.8515], ["Al", 0.423, 0.2949, 0.8629], ["O", 0.2745, 0.445, 0.6956], ["O", 0.1676, 0.3693, 0.7553], ["O", 0.1596, 0.3384, 0.9636], ["Al", 0.1198, 0.9426, 0.9416], ["O", 0.7668, 0.0024, 0.7902], ["O", 0.871, 0.1625, 0.6418], ["Al", 0.5378, 0.6788, 0.7257], ["N", 0.3274, 0.5022, 0.8099], ["O", 0.5206, 0.0003, 0.9654], ["O", 0.647, 0.808, 0.9622], ["Al", 0.0962, 0.7127, 0.7813], ["Al", 0.1626, 0.0095, 0.7655], ["Al", 0.6482, 0.6647, 0.6589], ["O", 0.4787, 0.9825, 0.6459], ["O", 0.9862, 0.9816, 0.6429], ["Al", 0.0993, 0.7744, 0.716], ["O", 0.8264, 0.6465, 0.9636], ["Zr", 0.4087, 0.0224, 0.8141], ["O", 0.692, 0.7033, 0.817], ["O", 0.0453, 0.0323, 0.7925], ["O", 0.7363, 0.3641, 0.6953], ["Al", 0.8403, 0.1189, 0.8857], ["O", 0.9364, 0.7277, 0.7929], ["N", 0.5144, 0.8239, 0.708], ["O", 0.6933, 0.3375, 0.962], ["O", 0.0637, 0.545, 0.7698], ["O", 0.3917, 0.3052, 0.6993], ["N", 0.186, 0.8539, 0.7521], ["Zr", 0.8288, 0.8917, 0.9294], ["O", 0.9873, 0.5074, 0.6474], ["Al", 0.5392, 0.5398, 0.896], ["N", 0.0106, 0.5082, 0.9619], ["Al", 0.8432, 0.5227, 0.6694], ["O", 0.1663, 0.8209, 0.9619], ["Al", 0.2603, 0.292, 0.6698], ["O", 0.4526, 0.0516, 0.6948], ["N", 0.5204, 0.1267, 0.9091], ["Al", 0.1786, 0.6623, 0.9418], ["Zr", 0.5282, 0.2628, 0.6797], ["O", 0.5013, 0.5056, 0.6439], ["O", 0.9105, 0.2725, 0.9129], ["O", 0.4362, 0.5032, 0.7448], ["O", 0.5113, 0.4901, 0.8576], ["Al", 0.0687, 0.0358, 0.7124], ["Al", 0.8244, 0.1162, 0.8234], ["O", 0.4082, 0.6823, 0.8545], ["Al", 0.4067, 0.1975, 0.9259], ["N", 0.2388, 0.0415, 0.9103], ["Al", 0.9031, 0.0662, 0.6691], ["O", 0.1528, 0.8431, 0.6441], ["O", 0.4929, 0.5128, 0.9636], ["Zr", 0.3914, 0.8582, 0.7378], ["O", 0.0039, 0.4061, 0.7076], ["N", 0.974, 0.7722, 0.8564], ["O", 0.4381, 0.6175, 0.9107], ["O", 0.6611, 0.8285, 0.6446], ["N", 0.924, 0.6779, 0.6984], ["O", 0.2913, 0.933, 0.8597], ["Al", 0.7118, 0.3041, 0.8405], ["O", 0.4563, 0.3501, 0.9028], ["Al", 0.2902, 0.3448, 0.7278], ["Al", 0.5058, 0.6093, 0.8315], ["Zr", 0.1745, 0.5397, 0.6777], ["O", 0.3399, 0.1623, 0.9626], ["O", 0.083, 0.1704, 0.6878], ["N", 0.8207, 0.2408, 0.7488]]}, "definitions": "The barrier for holes is the channel's valence edge less the insulator's, and that for electrons is the insulator's conduction edge less the channel's. By our own rule, the glass's valence edge passes over one filled level for every 20 anions, which in oxides usually puts it 0.2 to 0.7 eV under the highest, and with nitrogen can put it further. Its conduction edge passes over up to as many empty levels that are spread over fewer than ten atoms.", "run_times": ["r²SCAN and HSE06 on the channel's crystal (8 atoms): 8 s on 16 vCPUs (Intel Xeon).", "melt, quench and vibrations of the glass with PET-MAD, 6 runs (123 atoms): 2,378 to 3,156 s each on 4 vCPUs (AMD EPYC).", "r²SCAN relaxation of the glass in the DFT code, 6 runs (123 atoms): 131 to 449 s each on 16 vCPUs (Intel Xeon).", "levels of the glass in the DFT code, once with HSE06 and twice with dielectric-dependent PBE0, 6 runs (123 atoms): 229 to 323 s each on 16 vCPUs (Intel Xeon).", "melt and quench of the insulator on the channel with PET-MAD, 10 runs (292 atoms): 984 to 1,915 s each on 16 vCPUs (AMD EPYC, Intel Xeon).", "r²SCAN relaxation of the stack in the DFT code, 10 runs (388 atoms): 193 to 281 s each on 16 vCPUs (Intel Xeon)."]}